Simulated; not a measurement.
{"formula": "K4Si23", "space_group": "Pm-3n", "property": "the elastic constants, and the bulk, shear and Young's moduli, in a hybrid", "method": {"name": "small strains in a hybrid, starting from the crystal as relaxed in HSEsol", "program": "dft", "run_in": "HSEsol", "as_run": ["The DFT code strained the relaxed crystal in HSEsol. Its stresses are corrected for a coarse k-mesh by runs of r²SCAN. r²SCAN has next to no gap there, so a second coarse mesh checks that correction."], "in_general": "The crystal is strained slightly along each independent direction, in the hybrid that relaxed it and its own magnetic order. Each cell's atoms are relaxed on a coarse k-mesh, and r²SCAN's change of stress on a fine one corrects for that, except in a magnetic or correlated insulator, or where a strain nearly closes r²SCAN's gap. The moduli are Hill's means at 0 K. The DFT code relaxes the crystal and each strained cell's atoms, and gives the stresses. Our own scripts combine them and fit the constants.", "caveats": ["Those differ slightly, which adds to the error of any difference between the runs, and can by itself fail a check."]}, "structure": {"cell": {"a": 10.227}, "sites": [["K", "2a", 0, 0, 0], ["K", "6c", 0.25, 0, 0.5], ["Si", "6d", 0.25, 0.5, 0], ["Si", "16i", 0.1848, 0.1848, 0.1848], ["Si", "24k", 0, 0.1182, 0.3068]], "relaxed_in": "HSEsol", "starting_structure": "a calculated one from the Materials Project"}, "values": {"bulk_modulus_in_GPa": 85, "shear_modulus_in_GPa": 60, "Young's_modulus_in_GPa": 145}, "notes_on_the_results": {"notes": ["The DFT code strained the relaxed crystal in HSEsol. Its stresses are corrected for a coarse k-mesh by runs of r²SCAN. r²SCAN has next to no gap there, so a second coarse mesh checks that correction.", "Elastic constants in GPa (atoms relaxed under strains of about 2%): C₁₁ = 153, C₁₂ = 51.1, C₄₄ = 66.3.", "A polycrystal, by Hill's mean: bulk modulus 85.2 GPa, shear modulus 59.8 GPa, Young's modulus 145 GPa, Poisson's ratio 0.22.", "With 8 k-points on the coarse mesh in place of 4, the bulk and shear moduli are 84.9 and 59.5 GPa, and single strains' stiffnesses move by up to 2%.", "Held at HSEsol's lattice and not its own, and with its atoms relaxed, r²SCAN gives a bulk modulus of 88.2 GPa and a shear modulus of 60.1 GPa."], "on_the_method": {"caveats": ["With 8 k-points on the coarse mesh in place of 4, the bulk and shear moduli are 84.9 and 59.5 GPa, and single strains' stiffnesses move by up to 2%."]}}, "run_times": {"this_calculation": ["r²SCAN relaxation in a fixed cell for the elastic constants, 3 runs (54 atoms, 6×6×6 k-mesh): from 94 s (3 steps) to 6.8 min (6 steps) on 16 vCPUs, summing to 12 min.", "HSEsol relaxation in a fixed cell for the elastic constants, 2 runs (54 atoms, 4 k-points): 5.5 min (5 steps) and 6.8 min (4 steps) on 16 vCPUs.", "r²SCAN single point for the elastic constants, 4 runs (54 atoms): from 16 s (4 k-points) to 27 s (2×2×2 k-mesh) on 4 vCPUs (Intel Xeon), summing to 85 s.", "r²SCAN single point for the elastic constants, 2 runs (54 atoms, 6×6×6 k-mesh): 48 to 71 s each on 16 vCPUs.", "HSEsol single point for the elastic constants, 2 runs (54 atoms, 2×2×2 k-mesh): 2.8 to 3.8 min each on 32 vCPUs (AMD EPYC).", "Together these used 11 vCPU-hours."]}}